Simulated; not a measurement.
{"property": "capture of carriers at a defect's level", "host": "4H-SiC", "formula": "SiC", "space_group": "P6_3mc", "defect": "vanadium (V, which isn't a vacancy) on a site of Si next to an interstitial C", "symbol": "V_Si–C_i", "level": "(+1/0)", "lies_on": "the quasi-cubic site of Si", "method": "Every value is calculated by DFT, and not measured, in our plane-wave PAW DFT code. Each is under its method's name: the screened hybrid HSE06; DD-r²SCAN, which is r²SCAN with a share of 1/ε∞ = 0.151 of unscreened exact exchange; the middle-range hybrid HISS; or plain r²SCAN, whose gap is too narrow. The cell has 160 sites, on r²SCAN's lattice, with a shifted 2×2×2 k-mesh and smooth cutoffs centred on 390 eV (HSE06, DD-r²SCAN, HISS and r²SCAN). Each charge's start came from a search of many sites, shapes and spins in r²SCAN and HSE06, on an earlier build. HSE06 relaxed those starts. To find two states that a downhill path joins, one charge's structure is then given the other charge and relaxed. Each method relaxed both states at those spins, and followed each along the line through the minima, with closed shells kept unpolarised. Lower electronic states were searched for at both minima's structures, and not at the other points. The points take a looser SCF tolerance than the default, which moved a test's energy by under 0.2 meV. Where the carrier leaves its orbital on the defect, the difference of the two curves is extended as a straight line. Levels have Kumagai and Oba's correction (Phys. Rev. B 89, 195205), and count from that method's own band edges. The ions beyond the cell are added, as a second vibration that a point charge displaces, to the relaxation energies, Huang–Rhys factors, light, barriers and cross-sections. Cross-sections follow Alkauskas, Yan and Van de Walle (Phys. Rev. B 90, 075202), on each method's anharmonic curves. All take HSE06's electron–phonon coupling with the bands within 26 meV of the edge, uncorrected for the cell's charge, and a point charge's Sommerfeld factor at HSE06's harmonic mean mass. That analysis is by our own code. There is no spin–orbit coupling, dispersion term, vibrational entropy or narrowing of the gap by vibrations.", "lab_check": {"result": "This kind missed most of the marks that were set before it was compared with measurements. Only its levels passed. The figures are HSE06's, mostly for Si, Ge and GaN, and no gate oxide or silicon nitride was checked.", "levels": "Passed in HSE06 and DD-r²SCAN, and missed in the other two. 55 of 57 were found, and missed by 0.13 eV on average (10% of the gap), and by up to 0.67. DD-r²SCAN's missed by 0.13, HISS's by 0.18 and r²SCAN's by 0.28. Differences within a host missed by 0.14 eV, which is 90% of their mean size, though those over 0.2 eV had the right sign in 93% of pairs. The only three in oxides (Ga₂O₃ and ZnO) were all about 0.4 eV too shallow (34 to 71% of their depth). HSE06's gaps of GaN and AlN are 8% too narrow, and the other hybrids' 5 to 16% too wide. Oxides' gaps may be further off.", "relaxation_energies": "Missed. 20 were too large by 0.17 eV on average (53% of the measured mean), as an offset and not a factor, and the other hybrids' were larger still. In GaN about 0.07 eV of that comes from how the measured ones are defined. Changes within a host were good to 28%, and those over 0.1 eV had the right sign in 96% of pairs. Ten phonon energies were 37% too low, largely as they leave out the ions beyond the cell.", "light": "Missed. All 16 energies were too low, by 0.45 eV on average (17%; DD-r²SCAN's missed by 12% and HISS's by 11%) and by up to 1.3 in ZnO, though changes over 0.2 eV within a host all had the right sign. Ten widths in GaN were within 11% on average, but their order was unreliable.", "cross_sections": "Missed badly. 30 of 44 got a value. The 16 that release under three times their relaxation energy were off by a median factor of 10, and by up to 10⁵. The other 14 were off by a median factor of about 6,000, and by up to 10¹⁰ or more, nearly all too low, as were all 7 at attractive centres.", "barriers": "Missed. The cross-sections' own had a value for only 11, which missed by 0.02 eV on average, or as much as their size. Of the 16 classical barriers on the curves, 8 were under 0.1 eV, and the rest were 0.12 to 2.3 eV. So a high barrier or a small cross-section here doesn't show that the real capture is slow."}, "known_error": "A random sample, of 69 levels of 25 defects, was repeated in HSE06 in a cell about twice as large, at one k-point. In gaps over 2 eV the levels moved by 0.3% of the gap on average, the relaxation energies by 1.5% of their mean and the barriers by 5% of theirs. In narrower gaps those were 1.3%, 7% and 27%, the last mostly in a few cases. Cross-sections typically moved under twofold, but at worst by over 10⁵ (in Ge). By the later, fuller set of those repeats, about one in nine distances between the minima, and one in seven Huang–Rhys factors, moved by 10% or more. Searching 26 crossings in all coordinates changed their barriers by about 20% of their mean, and lowered 5 by over 0.1 eV. In a small cell, VASP's HSE06 repeated 172 sums of the two relaxation energies to 0.3% of their mean in the wider gaps, and to 0.5% in the narrower. In one more it ended in another electronic state, and was 55% higher. A barrier that rests on an extended curve is rough. Searching 61 defects again, with three times the random moves, found a lower state at 7 of their 183 stable charges (4%).", "definitions": "Q is the mass-weighted distance along the straight line from the higher charge's minimum (x = 0) to the lower's (x = 1). A charge's relaxation energy is its energy at the other's structure above its own minimum. Its phonon energy is from the cell's curvature along Q about that minimum, and its Huang–Rhys factor counts the phonons in its relaxation. A barrier on the curves is the least classical energy at which the two states meet, with the carrier at its band's edge. Tunnelling or a crossing off the line can make a real activation energy far lower, and a repulsive centre's field adds to it. Marcus's is (released − λ)²/4λ, for the mean relaxation energy λ, where the two are within twofold. A capture is inverted if it releases more than the final charge's relaxation energy. Light's energies are vertical ones, between the level and that band's edge. They're given where they lie in the gap and both charges keep the carrier on the defect, and don't show that it glows. A width is at half height, for a Gaussian. It takes one vibration along the line for all those in the cell, and so is narrower than they would give wherever soft and stiff ones both take part. A cross-section is for direct capture by many phonons alone, into one final structure, and is the coefficient over √(3kT/m), with the density-of-states mass. It leaves out capture through excited or hydrogen-like states, other vibrations, Auger capture and light, so a real one can be far larger. The carrier is taken to be in its band, though many oxides trap holes by themselves. A host's atom between the sites, with an empty site beside it, has sometimes just swung aside by about 1 Å, with its bonds whole. A small v is a vacancy.", "notes_with_values_in_HSE06_unless_they_name_another_method": ["Some of these results are doubtful; see the notes after them."], "band_gap_eV": {"HSE06": 3.14, "DD-r²SCAN": 3.5, "HISS": 3.68, "r²SCAN": 2.61}, "level_above_valence_band_eV": {"HSE06": 0.86, "DD-r²SCAN": 1.02, "HISS": 1.14, "r²SCAN": 0.52}, "distance_between_the_minima_u½Å": {"HSE06": 1.53, "DD-r²SCAN": 1.53, "HISS": 1.51, "r²SCAN": 1.48}, "longest_move_of_an_atom_Å": {"HSE06": 0.17, "DD-r²SCAN": 0.17, "HISS": 0.17, "r²SCAN": 0.15}, "part_of_each_relaxation_energy_from_ions_beyond_the_cell_eV": 0.09, "states": [{"charge": 1, "net_spin_μB": 2, "structure_in_HSE06": "One V lies 0.35 Å from a 4-fold site of Si, with 6 C at 1.95 to 2.71 Å. One C lies 0.82 Å from a 4-fold site of C, with 1 C at 1.29 Å, 1 Si at 1.81 Å and 1 V at 1.95 Å. Those two atoms are 1.95 Å apart. Of the host's other atoms, these have drawn apart: Si–C from 1.89 to 2.74 Å.", "relaxation_energy_eV": {"HSE06": 0.67, "DD-r²SCAN": 0.68, "HISS": 0.74, "r²SCAN": 0.58}, "phonon_energy_meV": {"HSE06": 41, "DD-r²SCAN": 41, "HISS": 43, "r²SCAN": 40}, "Huang_Rhys_factor": {"HSE06": 15.0, "DD-r²SCAN": 15.0, "HISS": 16.0, "r²SCAN": 13.0}}, {"charge": 0, "net_spin_μB": 1, "structure_in_HSE06": "One V lies on a 4-fold site of Si, with 5 C at 1.87 to 2.03 Å. One C lies 0.86 Å from a 4-fold site of C, with 1 C at 1.34 Å, 1 Si at 1.75 Å and 1 V at 1.87 Å. Those two atoms are 1.87 Å apart. Of the host's other atoms, these have drawn apart: Si–C from 1.89 to 2.82 Å.", "relaxation_energy_eV": {"HSE06": 0.74, "DD-r²SCAN": 0.74, "HISS": 0.79, "r²SCAN": 0.68}, "phonon_energy_meV": {"HSE06": 54, "DD-r²SCAN": 55, "HISS": 58, "r²SCAN": 55}, "Huang_Rhys_factor": {"HSE06": 13.0, "DD-r²SCAN": 13.0, "HISS": 13.0, "r²SCAN": 12.0}}], "electron_capture": {"reaction": "V_Si–C_i(+1) + e⁻ → V_Si–C_i(0)", "centre": "attractive", "energy_released_eV": {"HSE06": 2.28, "DD-r²SCAN": 2.48, "HISS": 2.54, "r²SCAN": 2.09}, "barrier_rests_on_an_extended_curve_in": "HSE06, DD-r²SCAN and HISS", "barrier_on_the_curves_eV": {"DD-r²SCAN": "1.2 to 1.9, by where the extension begins", "r²SCAN": "not found, as the level stops moving"}, "Marcus's_barrier_eV": {"HSE06": 0.89, "DD-r²SCAN": 1.11, "HISS": 1.03, "r²SCAN": 0.85}, "emitted_light_eV": {"HSE06": 1.55, "DD-r²SCAN": 1.74, "HISS": 1.76, "r²SCAN": 1.41}, "its_width_at_0_K_eV": {"HSE06": 0.46, "DD-r²SCAN": 0.45, "HISS": 0.46, "r²SCAN": 0.44}, "absorbed_light_that_frees_the_carrier_eV": {"HSE06": 2.95, "DD-r²SCAN": 3.16, "HISS": 3.29}, "doubts_on_the_cross_section": "In HSE06 the capture releases over three times its relaxation energy, where one vibration gives far too little, and other routes usually take over. An attractive centre often captures much faster through its hydrogen-like states.", "direct_multiphonon_cross_section_at_300_K_cm²": {"HSE06": 1.4e-21, "HISS": 1.1e-22}, "its_range_among_the_hybrids_in_decades": 1.1, "in_HSE06": {"coupling_eV_per_u½Å": 0.028, "coupling_taken_at": "V_Si–C_i(0)", "Sommerfeld_factor_at_300_K": 9.5, "coefficient_at_300_K_cm³_per_s": 2.8e-14, "cross_section_cm²": {"150 K": 4.5e-22, "450 K": 7.2e-21}, "its_activation_energy_near_300_K_eV": 0.08}}, "hole_capture": {"reaction": "V_Si–C_i(0) + h⁺ → V_Si–C_i(+1)", "centre": "neutral", "energy_released_eV": {"HSE06": 0.86, "DD-r²SCAN": 1.02, "HISS": 1.14, "r²SCAN": 0.52}, "barrier_rests_on_an_extended_curve_in": "HSE06, DD-r²SCAN and HISS", "barrier_on_the_curves_eV": {"HSE06": 0.02, "DD-r²SCAN": 0.05, "HISS": 0.06, "r²SCAN": 0.0}, "Marcus's_barrier_eV": {"HSE06": 0.01, "DD-r²SCAN": 0.03, "HISS": 0.04, "r²SCAN": 0.0}, "emitted_light_eV": {"HSE06": 0.19, "DD-r²SCAN": 0.34, "HISS": 0.39}, "absorbed_light_that_frees_the_carrier_eV": {"HSE06": 1.59, "DD-r²SCAN": 1.76, "HISS": 1.92, "r²SCAN": 1.2}, "direct_multiphonon_cross_section_at_300_K_cm²": {"HSE06": 1.2e-14, "DD-r²SCAN": 5.6e-15, "HISS": 4.5e-15, "r²SCAN": 1.5e-14}, "its_range_among_the_hybrids_in_decades": 0.4, "in_HSE06": {"coupling_eV_per_u½Å": 0.045, "coupling_taken_at": "V_Si–C_i(+1)", "Sommerfeld_factor_at_300_K": 1.0, "coefficient_at_300_K_cm³_per_s": 1.1e-07, "cross_section_cm²": {"150 K": 1.6e-14, "450 K": 9.6e-15}, "its_activation_energy_near_300_K_eV": -0.01}}, "agreement_between_methods": {"the_level_lies": {"in the gap's lower half": "HSE06, DD-r²SCAN, HISS and r²SCAN"}, "the_lower_barrier_on_the_curves_is": {"the hole's": "HSE06 and HISS"}, "the_electron's_capture_is": {"inverted": "HSE06, DD-r²SCAN, HISS and r²SCAN"}, "the_hole's_capture_is": {"inverted": "HSE06, DD-r²SCAN and HISS", "not inverted": "r²SCAN"}, "range_of_λ_among_the_hybrids_as_percent_of_its_mean": 9}, "atoms_in_HSE06": {"orbital_that_takes_the_carrier": "By Löwdin's projections at x = 0.5 and one k-point, which can make like atoms differ, it has 31% on V1 (mostly d), 29% on C2 (mostly p) and 10% on C1 (mostly p), and 3% on the half of the atoms that is furthest from the defect.", "bonds_and_near_distances_that_change_most_Å_from_+1_to_0": ["C2–V1 2.304 → 2.031", "C6–V1 2.708 → 2.923", "V1–C1 1.952 → 1.871", "Si1–C1 1.806 → 1.748", "C3–V1 1.962 → 2.014", "C2–C1 1.289 → 1.341"], "columns": "atom | place at x = 0, in Å from the defect's middle | move to x = 1, in Å | moments at x = 0 and 1, in μB | Bader charges likewise", "nearest_atoms": ["C1 | 0.31 0.18 0.91 | 0.06 0.04 0.05 | 0.12 0.07 | -0.86 -1.03", "V1 | -0.31 -0.18 -0.91 | 0.01 0.01 0.17 | 1.25 0.73 | 1.60 1.61", "C2 | -0.75 -0.43 1.34 | -0.03 -0.01 -0.12 | 0.23 0.04 | -1.25 -1.54", "Si1 | 1.55 0.90 2.00 | 0.01 0.01 0.04 | 0.04 0.00 | 2.88 2.88", "C3 | -1.99 -1.15 -1.20 | 0.00 0.00 -0.03 | 0.02 -0.01 | -2.58 -2.65", "C4 | -0.29 1.76 -1.23 | -0.01 -0.02 -0.01 | 0.01 0.01 | -2.56 -2.59", "C5 | 1.38 -1.13 -1.23 | -0.02 0.01 -0.01 | 0.01 0.01 | -2.56 -2.59", "C6 | -0.30 -0.17 -3.62 | 0.00 0.00 -0.05 | 0.00 0.00 | -2.81 -2.83"]}, "curves_in_HSE06": {"columns": "x | Q in u½Å | the cell's energy in eV above its own minimum, of V_Si–C_i(+1) | of V_Si–C_i(0). Brackets mark a point that the curve leaves out, as one charge's electrons are changing their state there or before it, and a dash one that wasn't obtained.", "points": ["-2.97 | -4.54 | 2.715 | –", "-2.14 | -3.27 | 1.398 | (3.261)", "-1.24 | -1.90 | 0.535 | 2.192", "-0.52 | -0.80 | 0.112 | 1.283", "0.00 | 0.00 | 0.000 | 0.649", "0.25 | 0.38 | 0.031 | 0.390", "0.50 | 0.76 | 0.131 | 0.184", "0.75 | 1.15 | 0.312 | 0.049", "1.00 | 1.53 | 0.579 | 0.000", "1.43 | 2.18 | (1.191) | 0.167", "1.80 | 2.75 | – | 0.629", "2.16 | 3.30 | – | 1.429", "2.52 | 3.84 | – | 2.634"]}, "host_crystal": {"primitive_cell_Å": ["3.0779 0.0000 0.0000", "-1.5390 2.6655 0.0000", "0.0000 0.0000 10.0772"], "supercell_matrix": [[0, 4, 0], [2, -1, -1], [-5, -2, 0]], "nearest_image_Å": 12.3, "means_over_directions_in_r²SCAN": {"optical_permittivity": 6.64, "static_permittivity": 10.0, "mean_longitudinal_optical_phonon_meV": 121}, "masses_of_one_band_and_valley_in_HSE06": {"electron": {"density_of_states": 0.35, "harmonic_mean": 0.34}, "hole": {"density_of_states": 1.6, "harmonic_mean": 0.68}}}, "notes_on_the_results": {"notes_with_values_in_HSE06_unless_they_name_another_method": ["This V_Si–C_i(+1) lies 0.39 eV above the lowest that was found at that charge, and so is metastable. The level between the two charges' lowest states is at 1.25 eV from the valence band's edge.", "At the other charge's structure V_Si–C_i(+1) has a lower electronic state than the one whose values are given: by 0.51 eV in HISS (net spin 0 μB) and 0.54 eV in r²SCAN (net spin 0 μB).", "In r²SCAN the level stops moving along the line before it reaches the conduction band. An excited state, which an extended curve may follow, or other motions could still take it there, so this doesn't show that electrons are captured slowly."]}, "run_times": ["HSE06 relaxation and search for lower electronic states in our DFT code, 4 runs (161 atoms): 25 to 60 s each on one H100.", "HSE06 in our DFT code: both charges' relaxations, the points of both curves, and the searches for lower electronic states (161 atoms): 222 s on one H100.", "HSE06 relaxation of the perfect supercell, and band edges in the primitive cell, in our DFT code (160 atoms): 12 s on one H200.", "HSE06 electron–phonon couplings with the band edges in our DFT code (161 atoms): 143 s on one H100.", "DD-r²SCAN in our DFT code: both charges' relaxations, the points of both curves, and the searches for lower electronic states (161 atoms): 254 s on one H100.", "DD-r²SCAN relaxation of the perfect supercell, and band edges in the primitive cell, in our DFT code (160 atoms): 15 s on one H100.", "HISS in our DFT code: both charges' relaxations, the points of both curves, and the searches for lower electronic states (161 atoms): 288 s on one H100.", "HISS relaxation of the perfect supercell, and band edges in the primitive cell, in our DFT code (160 atoms): 33 s on one H200.", "r²SCAN in our DFT code: both charges' relaxations, the points of both curves, and the searches for lower electronic states (161 atoms): 1,064 s on 32 vCPUs (AMD EPYC 9755).", "r²SCAN relaxation of the perfect supercell, and band edges in the primitive cell, in our DFT code (160 atoms): 17 s on 32 vCPUs (AMD EPYC)."]}